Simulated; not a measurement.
{"formula": "EuAuAs", "space_group": "P6_3/mmc", "property": "Bader charges", "method": {"name": "r²SCAN, with Bader's analysis of the density", "program": "our DFT code", "known_error": "In our tests on over 100 crystals, our DFT code's and VASP's mean charges of an element differed by 0.01 e in the median, and by about 0.3 e at most, in perchlorates, where our DFT code's match a calculation with all the electrons."}, "notes": ["A Bader charge is not an oxidation state: in a salt it's usually smaller, and in an alloy it also counts how the atoms share the space.", "Our own script averages the atoms' charges, and gives any maximum of the density on a bond between two like atoms of a non-metal or metalloid to those atoms.", "Electrons between the atoms, as in an electride, count as an atom's unless the density has a maximum there.", "The values leave out spin–orbit coupling.", "The remaining notes are on the crystal's structure and ground state.", "r²SCAN puts Eu's filled 4f levels too high, which narrows the gap of a compound of divalent Eu or closes it, and its volume can be 5% too small.", "r²SCAN can choose the wrong magnetic order in a metal."], "structure": {"cell": {"a": 4.46, "c": 8.241}, "sites": [["Eu", "2a", 0, 0, 0], ["Au", "2c", "1/3", "2/3", 0.25], ["As", "2d", "1/3", "2/3", 0.75]], "relaxed_in": "r²SCAN", "starting_structure": "a calculated one from the Materials Project"}, "values": {"mean_charges_e": {"Eu": 1.43, "Au": -0.71, "As": -0.72}, "mean_basin_volumes_Å3": {"Eu": 19.9, "Au": 25.9, "As": 25.1}}, "ground_state": {"method": "r²SCAN", "program": "our DFT code", "energy_above_hull_meV_per_atom": 0, "magnetic_order": "ferromagnetic"}, "notes_on_the_results": {"notes": ["The remaining notes are on the crystal's structure and ground state.", "Spin–orbit coupling takes the ground state's density of states at the Fermi level from 0.14 to 0.26 per eV per atom."]}, "run_times": {"this_property": ["Our DFT code, r²SCAN single point with Bader charges (6 atoms, 726 k-points, spin-polarised): 60 s on 4 vCPUs (AMD EPYC)."]}}